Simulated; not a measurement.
{"material": "amorphous SiO₂/largely crystalline HfO₂ with an oxide layer of 75% P and 25% Nd", "family": "dipole layers between amorphous silica and largely crystalline hafnia", "design": {"dopant": "P", "codopant": "Nd", "share": 25}, "added_cations_1e14_per_cm2": {"Nd": 1.81, "P": 5.44}, "method": "Learned potentials made this structure. NEP89 quenched the two films, and PET-MAD relaxed them, and then, with every mass set to 25 u, melted the middle of the stack at 5000 K, held it at 3200 K for 4.5 ps, cooled it to 1400 K in 9 ps and then to 100 K, and relaxed it. r²SCAN in our DFT code at 500 eV (PAW, Γ point, dipole correction) then relaxed it for up to 12 steps, towards 0.12 eV/Å. Atoms tagged 0 stayed where the potentials put them, and those tagged 2 moved as one body. The undoped stacks' and crystalline oxides' values were calculated beforehand in our DFT code, with the same PAW files. A threshold shift is the vacuum step of a blank, which is the same stack with a layer of HfO₂, less this stack's. The learned potential is poor for open 4f shells, so it melted La in place of Nd, and only the DFT relaxation tells the two apart. There Nd is trivalent, with its 4f electrons held in the core, so their levels are left out of the gap. In trials with P alone, no chain of bonds joined the silica to the hafnia in 3 of 16 cells. The shift of such a cell is that of two separate faces with the oxide between them, and not of a bonded gate stack.", "check_against_measurements": "This method missed its check: for six elements, differences between mean shifts were 0.32 V off, where 0.25 was allowed and predicting no change gives 0.44. That supports a large change's direction, and not its size. The other quantities are unchecked. No measured shift was compared for Nd. No measured shift was compared for P.", "limits": "There is no silicon channel, gate metal or fixed charge, and the layer was put at the interface by hand. The potentials have no explicit long-range electrostatics. PET-MAD's energies favour large dipoles more than r²SCAN's do, so it probably exaggerates differences between layers. The slab's free faces can set its gap. The melt's height is fixed by an assumed volume for each oxide, which the added thickness mostly repeats.", "note": "This is one small glass. Its step scatters from glass to glass by 0.6 to 1.2 V, depending on the layer, so only the mean of many is a prediction. A state's shares are as our DFT code divides it among the atoms, and another division would give other shares.", "caution": "Some of these results are doubtful; see the notes after them.", "zero_of_the_shifts": "The blank only adds HfO₂ to HfO₂, which should shift nothing, yet its vacuum step lies 0.26 ± 0.05 V from that of the stack with no layer, for an unknown cause. So the zero of these shifts is unsure by about that much, and those from the blank were mostly more negative than the measured ones.", "threshold_shift_of_all_cells_V": {"mean": -0.706, "standard_error": 0.099, "cells": 126, "mean_from_the_stack_with_no_layer": -0.432}, "r2SCAN": {"vacuum_step_hafnia_less_silica_eV": 0.186, "slab_gap_eV": 3.932, "highest_filled_state_shares": {"O": 0.94, "Si": 0.0, "Hf": 0.06, "P": 0.0, "Nd": 0.0}, "lowest_empty_state_shares": {"O": 0.68, "Si": 0.28, "Hf": 0.0, "P": 0.02, "Nd": 0.02}, "threshold_shift_V": -1.861, "largest_force_left_eV_per_angstrom": 0.106, "dopants": {"Nd": {"effective_coordination_number": 5.31, "oxygen_bond_angstrom": 2.367, "share_of_its_oxygens_on_Si": 0.42, "share_of_its_oxygens_on_Hf": 0.33}, "P": {"effective_coordination_number": 3.87, "oxygen_bond_angstrom": 1.538, "share_of_its_oxygens_on_Si": 0.3, "share_of_its_oxygens_on_Hf": 0.39}}, "Si_O_Si_bridges": 43, "oxygens_on_one_Si": 10, "O_O_bonds": 0}, "structure_from_the_learned_potentials": {"cell_angstrom": [10.5, 10.5, 30.0], "elements": "O O O Si O O O Si Si Si O O O O Si O O O O O O O O O O Si Si O O O Si Si O Si O O Si O O O Si Si Si O Si O O Si O O O O O O O O Si O Si O O Si Si O Si O Si Si O Si O O O Hf O O Hf O O Hf O O O Hf O O Hf Hf Hf O O Hf Hf O O O Hf Hf O O O O O O O Hf O Hf Hf Hf O O O O O O O Hf O O Hf O O Hf O Hf O O O Hf Hf O Hf O O O O O O O O Hf Hf O P O Nd O O O O O O O O P O O O O P O P P O O Nd O P O", "tags": "10011101101011011000001010011010111000100000101001110010001011000011011122122111111212222111221121222212211112121222111122112111111121211222212111111111111111111111111111", "positions_angstrom": [[6.616, 10.226, 12.214], [8.244, 7.063, 5.088], [1.873, 1.411, 6.908], [2.125, 4.152, 13.504], [1.639, 5.719, 12.853], [2.155, 6.224, 10.126], [1.326, 9.439, 7.177], [6.328, 6.701, 12.495], [9.754, 2.541, 9.52], [7.905, 9.722, 8.384], [6.482, 2.186, 12.119], [9.821, 8.393, 6.367], [6.086, 7.801, 11.356], [2.296, 0.56, 11.676], [4.308, 3.884, 6.297], [9.886, 1.213, 15.311], [6.125, 3.088, 9.689], [9.495, 9.501, 8.714], [7.973, 9.884, 5.173], [5.726, 4.216, 5.574], [7.394, 2.097, 5.441], [3.8, 10.243, 7.402], [10.488, 0.781, 12.72], [7.485, 3.846, 7.49], [7.838, 5.866, 9.684], [7.238, 3.66, 5.877], [0.405, 1.994, 6.657], [0.472, 2.09, 10.447], [7.962, 6.462, 12.258], [1.698, 5.361, 7.644], [2.808, 9.671, 11.048], [2.68, 9.256, 8.024], [3.962, 4.025, 10.532], [10.435, 0.169, 14.205], [8.391, 1.89, 10.156], [7.784, 0.582, 7.503], [1.443, 4.853, 6.113], [3.001, 4.612, 5.602], [3.711, 4.093, 13.143], [8.394, 4.509, 5.099], [8.338, 4.94, 8.348], [3.43, 1.327, 7.297], [1.965, 6.646, 8.583], [0.536, 7.417, 8.64], [5.996, 9.362, 10.982], [4.382, 4.26, 7.901], [9.437, 4.11, 9.234], [0.031, 8.687, 7.769], [7.431, 8.528, 7.345], [2.252, 9.626, 9.534], [2.166, 8.323, 11.824], [4.416, 9.67, 10.865], [0.649, 3.451, 6.02], [0.347, 5.81, 5.31], [6.894, 9.686, 9.659], [4.195, 2.248, 6.21], [9.213, 5.822, 5.625], [9.158, 5.789, 7.252], [4.369, 4.816, 11.89], [9.852, 1.128, 5.777], [3.899, 6.378, 11.888], [1.088, 1.624, 11.861], [8.248, 0.815, 5.949], [3.086, 7.684, 7.964], [8.273, 8.459, 5.93], [10.147, 2.132, 8.052], [2.338, 6.69, 11.667], [4.564, 3.291, 9.218], [3.798, 1.894, 8.769], [7.231, 2.79, 10.842], [9.388, 9.455, 14.388], [5.916, 5.157, 12.166], [9.182, 1.015, 22.636], [5.258, 9.852, 23.336], [7.922, 9.283, 20.334], [3.984, 2.709, 24.534], [5.457, 6.172, 23.024], [2.926, 9.844, 19.708], [9.512, 7.903, 22.192], [3.021, 4.84, 20.545], [8.375, 1.155, 19.882], [9.025, 3.793, 22.248], [1.069, 9.627, 17.115], [2.878, 7.735, 24.28], [1.898, 6.609, 21.256], [1.09, 4.385, 22.841], [5.351, 2.639, 22.994], [7.812, 0.972, 24.172], [0.42, 6.382, 22.824], [6.632, 9.086, 15.592], [8.59, 9.834, 17.456], [4.032, 9.966, 18.049], [2.638, 4.388, 24.143], [3.438, 9.69, 24.729], [3.069, 2.76, 20.285], [7.198, 6.874, 21.997], [0.019, 2.583, 23.101], [1.767, 1.139, 20.012], [6.057, 8.121, 23.826], [6.906, 5.96, 24.521], [3.844, 4.292, 22.498], [6.372, 4.358, 22.617], [4.659, 0.934, 13.375], [8.772, 9.494, 24.134], [1.183, 8.33, 23.371], [6.638, 0.423, 20.463], [8.42, 3.571, 18.936], [0.792, 6.587, 19.228], [9.823, 3.814, 20.332], [8.033, 7.594, 23.695], [5.281, 9.445, 21.237], [9.18, 2.642, 24.653], [9.809, 5.836, 20.712], [1.507, 2.718, 24.706], [1.608, 6.144, 24.585], [1.162, 0.726, 23.165], [5.589, 0.604, 18.671], [8.318, 7.327, 20.371], [2.725, 6.943, 18.968], [10.0, 8.101, 19.352], [10.269, 9.822, 22.572], [3.911, 7.762, 22.622], [4.902, 8.275, 18.792], [4.706, 2.588, 19.015], [6.195, 0.029, 24.912], [5.333, 6.318, 18.46], [5.654, 2.308, 20.717], [0.508, 2.394, 21.084], [10.003, 5.864, 11.249], [3.721, 8.07, 20.589], [9.528, 10.212, 19.127], [3.331, 9.403, 16.189], [7.944, 4.286, 24.019], [3.219, 1.422, 18.052], [6.475, 0.911, 22.607], [4.693, 6.261, 20.694], [0.462, 10.17, 20.745], [6.705, 2.725, 24.502], [9.336, 6.018, 24.031], [3.861, 0.913, 22.658], [4.063, 6.0, 24.543], [8.111, 0.176, 15.809], [2.737, 1.109, 24.304], [1.16, 4.574, 19.615], [9.827, 4.841, 16.628], [5.969, 7.214, 13.988], [1.438, 2.012, 16.434], [7.119, 6.359, 19.116], [6.198, 3.584, 17.819], [1.495, 10.334, 14.725], [8.073, 7.047, 15.267], [1.435, 7.888, 15.234], [1.429, 3.01, 12.58], [1.93, 3.784, 15.021], [7.877, 1.967, 16.956], [1.812, 9.2, 15.879], [4.172, 4.592, 18.849], [5.822, 6.833, 16.479], [0.465, 1.228, 18.597], [10.071, 5.193, 15.183], [8.574, 5.543, 11.092], [8.095, 4.092, 11.431], [7.688, 3.309, 17.615], [6.092, 0.963, 13.089], [8.242, 4.486, 16.685], [10.155, 5.998, 17.575], [10.038, 7.088, 13.975], [0.011, 3.598, 17.132], [6.664, 7.568, 15.413], [7.066, 1.063, 14.25]]}, "structure_after_r2SCAN": {"cell_angstrom": [10.5, 10.5, 30.0], "elements": "O O O Si O O O Si Si Si O O O O Si O O O O O O O O O O Si Si O O O Si Si O Si O O Si O O O Si Si Si O Si O O Si O O O O O O O O Si O Si O O Si Si O Si O Si Si O Si O O O Hf O O Hf O O Hf O O O Hf O O Hf Hf Hf O O Hf Hf O O O Hf Hf O O O O O O O Hf O Hf Hf Hf O O O O O O O Hf O O Hf O O Hf O Hf O O O Hf Hf O Hf O O O O O O O O Hf Hf O P O Nd O O O O O O O O P O O O O P O P P O O Nd O P O", "tags": "10011101101011011000001010011010111000100000101001110010001011000011011122122111111212222111221121222212211112121222111122112111111121211222212111111111111111111111111111", "positions_angstrom": [[6.56, 10.15, 12.168], [8.244, 7.063, 5.088], [1.873, 1.411, 6.908], [2.114, 4.176, 13.539], [1.64, 5.717, 12.813], [2.158, 6.231, 10.123], [1.326, 9.439, 7.177], [6.247, 6.684, 12.328], [9.799, 2.59, 9.514], [7.905, 9.722, 8.384], [6.406, 2.11, 11.952], [9.821, 8.393, 6.367], [6.06, 7.745, 11.134], [2.326, 0.613, 11.589], [4.308, 3.884, 6.297], [9.828, 1.104, 15.006], [6.146, 3.112, 9.618], [9.495, 9.501, 8.714], [7.973, 9.884, 5.173], [5.726, 4.216, 5.574], [7.394, 2.097, 5.441], [3.8, 10.243, 7.402], [10.439, 0.75, 12.446], [7.485, 3.846, 7.49], [7.82, 5.854, 9.661], [7.238, 3.66, 5.877], [0.405, 1.994, 6.657], [0.578, 2.279, 10.408], [7.899, 6.465, 12.182], [1.698, 5.361, 7.644], [2.802, 9.693, 11.017], [2.68, 9.256, 8.024], [3.932, 3.98, 10.514], [10.375, 0.067, 13.902], [8.446, 1.911, 10.131], [7.784, 0.582, 7.503], [1.443, 4.853, 6.113], [3.001, 4.612, 5.602], [3.692, 4.082, 13.128], [8.394, 4.509, 5.099], [8.338, 4.94, 8.348], [3.43, 1.327, 7.297], [1.965, 6.646, 8.583], [0.536, 7.417, 8.64], [5.962, 9.33, 10.904], [4.382, 4.26, 7.901], [9.465, 4.146, 9.216], [0.031, 8.687, 7.769], [7.431, 8.528, 7.345], [2.209, 9.631, 9.515], [2.202, 8.338, 11.8], [4.397, 9.66, 10.761], [0.649, 3.451, 6.02], [0.347, 5.81, 5.31], [6.882, 9.73, 9.624], [4.195, 2.248, 6.21], [9.213, 5.822, 5.625], [9.158, 5.789, 7.252], [4.345, 4.773, 11.864], [9.852, 1.128, 5.777], [3.915, 6.355, 11.859], [1.114, 1.667, 11.801], [8.248, 0.815, 5.949], [3.086, 7.684, 7.964], [8.273, 8.459, 5.93], [10.147, 2.132, 8.052], [2.356, 6.702, 11.666], [4.57, 3.283, 9.207], [3.798, 1.894, 8.769], [7.237, 2.779, 10.778], [9.341, 9.349, 14.021], [5.903, 5.11, 12.048], [8.925, 0.938, 22.251], [5.002, 9.775, 22.952], [7.696, 9.222, 19.998], [3.728, 2.632, 24.149], [5.201, 6.096, 22.639], [2.681, 9.806, 19.365], [9.261, 7.827, 21.812], [2.78, 4.766, 20.153], [8.063, 1.092, 19.439], [8.774, 3.718, 21.86], [1.537, 9.644, 16.813], [2.621, 7.658, 23.896], [1.636, 6.526, 20.87], [0.833, 4.308, 22.456], [5.095, 2.562, 22.609], [7.555, 0.896, 23.787], [0.163, 6.304, 22.439], [6.569, 9.074, 15.379], [8.733, 9.654, 17.044], [3.697, 9.89, 17.604], [2.381, 4.311, 23.759], [3.182, 9.613, 24.344], [2.822, 2.689, 19.891], [6.95, 6.791, 21.612], [-0.238, 2.506, 22.716], [1.545, 1.068, 19.666], [5.8, 8.044, 23.441], [6.65, 5.883, 24.136], [3.587, 4.215, 22.114], [6.115, 4.281, 22.232], [4.566, 0.901, 13.189], [8.515, 9.416, 23.75], [0.926, 8.253, 22.986], [6.344, 0.346, 20.078], [8.125, 3.552, 18.595], [0.551, 6.492, 18.848], [9.57, 3.738, 19.958], [7.776, 7.517, 23.311], [5.037, 9.355, 20.855], [8.924, 2.565, 24.269], [9.551, 5.753, 20.322], [1.25, 2.641, 24.321], [1.351, 6.067, 24.2], [0.905, 0.649, 22.781], [5.284, 0.494, 18.304], [8.077, 7.25, 20.003], [2.487, 6.822, 18.59], [9.781, 8.016, 18.997], [10.012, 9.746, 22.188], [3.654, 7.685, 22.238], [4.58, 8.237, 18.396], [4.47, 2.505, 18.614], [5.938, -0.048, 24.527], [5.053, 6.286, 18.149], [5.402, 2.229, 20.326], [0.249, 2.314, 20.699], [9.971, 5.861, 11.268], [3.453, 8.037, 20.217], [9.286, 10.148, 18.849], [3.499, 9.227, 15.543], [7.687, 4.209, 23.634], [2.993, 1.39, 17.629], [6.218, 0.834, 22.222], [4.442, 6.22, 20.305], [0.216, 10.105, 20.377], [6.448, 2.648, 24.117], [9.08, 5.941, 23.647], [3.604, 0.836, 22.273], [3.806, 5.924, 24.158], [8.05, 0.102, 15.559], [2.48, 1.032, 23.92], [0.914, 4.488, 19.24], [9.586, 4.705, 16.263], [5.856, 7.284, 13.759], [1.225, 1.96, 16.192], [6.858, 6.324, 18.749], [5.963, 3.378, 17.368], [1.458, 10.291, 14.387], [7.954, 7.004, 15.047], [1.344, 7.869, 14.925], [1.415, 2.952, 12.704], [1.936, 3.891, 15.066], [7.781, 1.829, 16.686], [1.969, 9.146, 15.43], [3.981, 4.514, 18.489], [5.666, 6.82, 16.193], [0.26, 1.115, 18.226], [9.869, 4.998, 14.806], [8.546, 5.531, 11.076], [8.087, 4.076, 11.403], [7.466, 3.193, 17.264], [6.006, 0.928, 12.962], [8.003, 4.345, 16.29], [9.919, 5.902, 17.156], [9.918, 7.014, 13.841], [-0.267, 3.473, 16.835], [6.556, 7.556, 15.196], [6.951, 1.111, 14.116]]}, "notes_on_the_results": {"known_limit": "Where our DFT code holds a lanthanide's 4f shell in the core, it uses pslibrary's PAW files with an added f projector. That projector was set by agreement with VASP, so a repeat in VASP isn't wholly independent. "}, "run_times": ["melt and quench of 2 cells with the learned potential PET-MAD, 64 runs (170 atoms): 2,519 to 5,143 s each on 4 vCPUs (AMD EPYC, Intel Xeon).", "r²SCAN relaxation in our DFT code, 127 runs (170 atoms): 147 to 1,183 s each on 16 vCPUs (AMD EPYC, Intel Xeon).", "HSE06 single point in our DFT code, 4 runs (170 atoms): 701 to 963 s each on 16 vCPUs (Intel Xeon).", "r²SCAN relaxation in our DFT code (170 atoms): 905 s on 16 vCPUs (Intel Xeon)."]}